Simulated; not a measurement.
{"formula": "NaTl3Pa2S6", "space_group": "C2/m", "property": "electric field gradients and quadrupole couplings", "method": {"name": "r²SCAN+rVV10", "program": "dft", "known_error": "In our tests on 74 crystals, none a known magnet or with a U, 83 quadrupole couplings lay typically 10% from the measured ones, but small ones can be far off, and in four salts with nearly degenerate d orbitals Fe's Mössbauer splittings were mostly 1.6 to 3 times too large."}, "notes": ["The gradients are for atoms at rest. Vzz is the tensor's principal value of largest size. A coupling is the size of eQVzz/h, for the isotope's tabulated quadrupole moment Q (Stone, IAEA, INDC(NDS)-0833, 2021). A site's number counts its element's sites in the structure's order.", "Spin–orbit coupling is left out, which can move the gradients at and beside Tl and Pa. In our tests it moved some heavy elements' by next to nothing, and Bi's in Bi₂Se₃ by over half.", "We haven't compared a gradient at Tl1 and Tl2 with measurement, so the known error doesn't cover it.", "The gradients are those of the magnetic state, whose order, uneven filling of the orbitals or slight distortion can give a site a gradient or an asymmetry that the structure's symmetry forbids. Where it makes a site's atoms differ, the largest is given. An NQR line leaves out the hyperfine field of that order, which would split it.", "The remaining notes are on the crystal's structure and ground state.", "Few compounds of Pa have been made, so a missing competing phase is likelier than usual.", "A partly filled 5f shell has several states in r²SCAN, and a calculation can end in one that is up to 0.1 eV per atom above the lowest, with another gap and another ranking of the magnetic orders.", "r²SCAN puts the filled 5f levels of protactinium too high and the empty ones too low, which can close a gap.", "r²SCAN+rVV10 can give a metal moments that are too large, or that the real one lacks, and can choose the wrong order."], "caution": "Some of these results are doubtful; see the notes after them.", "values": {"sites": {"Na": {"Vzz_1e21_V_per_m2": 0.74, "asymmetry": 0.26, "Vzz_axis": "along a", "isotope": "23Na", "quadrupole_coupling_size_MHz": 1.86, "highest_NQR_line_MHz": 0.942}, "Tl1": {"Vzz_1e21_V_per_m2": 13.7, "asymmetry": 0.71}, "Tl2": {"Vzz_1e21_V_per_m2": -5.53, "asymmetry": 0.61}, "Pa": {"Vzz_1e21_V_per_m2": null}, "S1": {"Vzz_1e21_V_per_m2": -0.73, "asymmetry": 0.72, "isotope": "33S", "quadrupole_coupling_size_MHz": 1.23, "highest_NQR_line_MHz": 0.666}, "S2": {"Vzz_1e21_V_per_m2": 1.5, "asymmetry": 0.42, "isotope": "33S", "quadrupole_coupling_size_MHz": 2.52, "highest_NQR_line_MHz": 1.3}, "S3": {"Vzz_1e21_V_per_m2": 2.31, "asymmetry": 0.94, "isotope": "33S", "quadrupole_coupling_size_MHz": 3.88, "highest_NQR_line_MHz": 2.2}}}, "structure": {"cell": {"a": 18.976, "b": 3.995, "c": 8.842, "beta": 109.82}, "sites": [["Na", "2a", 0, 0, 0], ["Tl", "2c", 0, 0, 0.5], ["Tl", "4i", 0.3457, 0, 0.1724], ["Pa", "4i", 0.3356, 0, 0.6818], ["S", "4i", 0.1686, 0, 0.111], ["S", "4i", 0.1798, 0, 0.5458], ["S", "4i", 0.4788, 0, 0.7585]], "relaxed_in": "r²SCAN+rVV10", "starting_structure": "a calculated one from the Alexandria database"}, "ground_state": {"method": "r²SCAN+rVV10", "program": "dft", "energy_above_hull_meV_per_atom": 51, "magnetic_order": "antiferromagnetic", "kind_of_order_is_decided_in_this_method": false}, "notes_on_the_results": {"notes": ["In 10²¹ V/m², Vzz comes out as −11.1 (asymmetry 0.33) at Pa. That isn't given as a value, since the f shell may be partly filled, and this calculation can't be relied on for which of its orbitals are filled.", "At Tl1, Tl2, S1, S2 and S3, a coarser mesh of k-points may change the gradient by up to a quarter, or by 0.04 × 10²¹ V/m² where it is small.", "Where the asymmetry is near 1, Vzz's sign and axis say little.", "The remaining notes are on the crystal's structure and ground state.", "The ground state's moments on protactinium are the spins alone, without the orbital moments that spin–orbit coupling brings. The real moments on protactinium, and their order, may be quite different, or they may vanish.", "The magnetic order is undecided, since the lowest states are too close to rank with confidence."]}, "run_times": {"this_property": ["r²SCAN+rVV10 single point with electric field gradients, 2 runs (24 atoms, spin-polarised): 6.4 min (225 k-points) and 8.0 min (324 k-points) on 16 vCPUs (Intel Xeon)."]}}